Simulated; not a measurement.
{"formula": "Na2TiOS2", "space_group": "P2_1/c", "property": "phonon spectrum", "method": {"name": "harmonic phonons by finite displacements in r²SCAN", "program": "The DFT code for the forces and phonopy 4.13 for the interpolation, with our own scripts for the force constants and sums", "known_error": "In our tests of r²SCAN on insulators without moments, the highest optical frequency at Γ, without any longitudinal shift, was typically 1.3% from the measured one (91 crystals) and the entropy at 298 K 1.2% (62), with nine in ten within about 6 and 4%, but one soft polar mode was 30% too low."}, "notes": ["The force constants are from frozen waves at 8 distinct wavevectors, on a superlattice that is at least 11 Å across.", "The LO–TO splitting is from Born charges and ε∞ found by perturbation theory with r²SCAN.", "The sums over the modes are given whether or not the crystal survives to each temperature, and leave out anharmonicity and thermal expansion.", "An instability between the calculated wavevectors could be missed, as could a weak one to a uniform strain.", "The Debye temperature is that of a Debye spectrum with the same mean frequency, and can lie far from the usual one, which rests on the sound waves.", "The dispersion's lines are in the reciprocal axes of the conventional cell, and run from Γ up to the wave that doubles the primitive cell. A point with * is interpolated, which is least sure for the lowest branches, and can make a real mode imaginary. At ζ = 0 the longitudinal modes have their shift for that direction.", "Wavevectors q are in the reciprocal axes of the conventional cell.", "The remaining notes are on the crystal's structure and ground state.", "The gap in r²SCAN is typically 20 to 30% too narrow, by our tests."], "values": {"has_imaginary_modes": false, "highest_frequency_cm-1": 811, "optical_frequencies_at_gamma_cm-1": [54, 61, 63, 83, 84, 85, 90, 90, 98, 104, 104, 111, 116, 118, 119, 122, 123, 126, 133, 135, 140, 140, 142, 146, 147, 152, 160, 162, 170, 176, 177, 179, 181, 187, 194, 194, 198, 199, 202, 205, 205, 207, 208, 210, 210, 242, 247, 255, 257, 269, 269, 282, 283, 409, 409, 423, 442, 459, 462, 466, 472, 510, 512, 558, 561, 617, 618, 757, 811], "frequencies_at_zone_boundary_cm-1": {"q = (0, 1/2, 0)": [30, 30, 35, 35, 58, 58, 83, 83, 84, 84, 93, 93, 104, 104, 112, 112, 119, 119, 122, 122, 134, 134, 136, 136, 142, 142, 150, 150, 161, 161, 164, 164, 176, 176, 182, 182, 193, 193, 198, 198, 201, 201, 207, 207, 209, 209, 214, 214, 245, 245, 256, 256, 269, 269, 283, 283, 409, 409, 441, 441, 464, 464, 473, 473, 511, 511, 561, 561, 617, 617, 811, 811], "q = (1/2, 0, 0)": [44, 49, 59, 71, 74, 75, 81, 84, 88, 92, 93, 98, 100, 103, 104, 108, 114, 118, 122, 128, 129, 129, 132, 139, 143, 144, 145, 145, 149, 158, 161, 172, 177, 178, 180, 180, 189, 191, 192, 192, 200, 200, 201, 205, 206, 207, 212, 214, 241, 247, 254, 256, 263, 273, 283, 283, 409, 410, 419, 423, 464, 484, 486, 513, 517, 521, 560, 562, 617, 618, 752, 773], "q = (1/2, 1/2, 0)": [55, 55, 59, 59, 74, 74, 81, 81, 89, 89, 94, 94, 104, 104, 112, 112, 114, 114, 122, 122, 126, 126, 137, 137, 141, 141, 145, 145, 161, 161, 162, 162, 179, 179, 182, 182, 189, 189, 192, 192, 200, 200, 202, 202, 208, 208, 212, 212, 244, 244, 255, 255, 266, 266, 283, 283, 409, 409, 422, 422, 469, 469, 505, 505, 518, 518, 562, 562, 617, 617, 764, 764], "q = (1/2, 0, 1/2)": [76, 76, 86, 86, 90, 90, 96, 96, 103, 103, 108, 108, 116, 116, 119, 119, 132, 132, 136, 136, 140, 140, 152, 152, 153, 153, 159, 159, 161, 161, 166, 166, 169, 169, 171, 171, 176, 176, 182, 182, 187, 187, 193, 193, 203, 203, 209, 209, 222, 222, 229, 229, 268, 268, 273, 273, 411, 411, 413, 413, 471, 471, 476, 476, 542, 542, 548, 548, 733, 733, 742, 742], "q = (0, 0, 1/2)": [76, 76, 81, 81, 84, 84, 102, 102, 103, 103, 111, 111, 120, 120, 126, 126, 133, 133, 140, 140, 142, 142, 147, 147, 151, 151, 157, 157, 161, 161, 164, 164, 169, 169, 173, 173, 175, 175, 181, 181, 189, 189, 192, 192, 201, 201, 209, 209, 223, 223, 228, 228, 271, 271, 275, 275, 409, 409, 413, 413, 472, 472, 474, 474, 538, 538, 544, 544, 735, 735, 743, 743], "q = (0, 1/2, 1/2)": [78, 78, 82, 82, 86, 86, 96, 96, 107, 107, 108, 108, 122, 122, 127, 127, 132, 132, 139, 139, 145, 145, 146, 146, 152, 152, 154, 154, 163, 163, 164, 164, 169, 169, 172, 172, 178, 178, 178, 178, 188, 188, 192, 192, 204, 204, 205, 205, 224, 224, 228, 228, 272, 272, 274, 274, 411, 411, 411, 411, 473, 473, 474, 474, 540, 540, 542, 542, 735, 735, 742, 742], "q = (1/2, 1/2, 1/2)": [78, 78, 82, 82, 92, 92, 96, 96, 104, 104, 111, 111, 116, 116, 118, 118, 130, 130, 135, 135, 142, 142, 148, 148, 155, 155, 160, 160, 161, 161, 164, 164, 167, 167, 173, 173, 178, 178, 179, 179, 190, 190, 190, 190, 206, 206, 207, 207, 223, 223, 228, 228, 269, 269, 271, 271, 412, 412, 413, 413, 471, 471, 476, 476, 544, 544, 546, 546, 733, 733, 742, 742]}, "dispersion_cm-1": {"(ζ, 0, 0)": {"ζ = 0": [0, 0, 0, 54, 61, 63, 83, 84, 85, 90, 92, 98, 105, 105, 112, 116, 118, 120, 122, 126, 129, 133, 135, 140, 141, 142, 147, 147, 156, 160, 162, 170, 177, 179, 181, 187, 191, 195, 195, 198, 199, 202, 205, 205, 208, 209, 210, 217, 243, 247, 255, 257, 269, 269, 282, 283, 409, 410, 423, 442, 459, 462, 466, 510, 512, 524, 558, 561, 617, 618, 757, 811], "ζ = 1/4*": [28, 31, 49, 57, 69, 71, 80, 84, 90, 93, 94, 96, 98, 101, 111, 113, 115, 117, 119, 127, 129, 130, 135, 136, 138, 144, 146, 150, 156, 159, 163, 174, 177, 179, 181, 185, 190, 192, 194, 196, 199, 200, 204, 204, 207, 207, 211, 213, 240, 247, 254, 257, 265, 272, 283, 283, 409, 410, 421, 430, 462, 476, 477, 512, 513, 522, 559, 561, 617, 618, 754, 791], "ζ = 1/2": [44, 49, 59, 71, 74, 75, 81, 84, 88, 92, 93, 98, 100, 103, 104, 108, 114, 118, 122, 128, 129, 129, 132, 139, 143, 144, 145, 145, 149, 158, 161, 172, 177, 178, 180, 180, 189, 191, 192, 192, 200, 200, 201, 205, 206, 207, 212, 214, 241, 247, 254, 256, 263, 273, 283, 283, 409, 410, 419, 423, 464, 484, 486, 513, 517, 521, 560, 562, 617, 618, 752, 773]}, "(0, ζ, 0)": {"ζ = 0": [0, 0, 0, 54, 61, 63, 83, 84, 85, 90, 90, 98, 104, 105, 111, 116, 118, 119, 123, 126, 129, 133, 135, 140, 140, 144, 147, 147, 152, 160, 162, 171, 176, 179, 181, 185, 187, 194, 197, 198, 202, 205, 205, 207, 208, 210, 210, 217, 242, 247, 255, 257, 269, 269, 283, 283, 409, 409, 439, 442, 462, 466, 472, 472, 510, 512, 561, 561, 617, 618, 811, 811], "ζ = 1/4*": [15, 18, 30, 44, 50, 74, 80, 83, 87, 89, 91, 93, 101, 110, 112, 113, 118, 120, 122, 123, 132, 134, 135, 139, 141, 144, 147, 151, 154, 161, 162, 170, 176, 177, 180, 185, 189, 194, 197, 198, 201, 203, 206, 207, 208, 210, 212, 216, 243, 246, 255, 257, 269, 269, 283, 283, 409, 409, 440, 442, 463, 466, 472, 473, 510, 512, 561, 561, 617, 617, 811, 811], "ζ = 1/2": [30, 30, 35, 35, 58, 58, 83, 83, 84, 84, 93, 93, 104, 104, 112, 112, 119, 119, 122, 122, 134, 134, 136, 136, 142, 142, 150, 150, 161, 161, 164, 164, 176, 176, 182, 182, 193, 193, 198, 198, 201, 201, 207, 207, 209, 209, 214, 214, 245, 245, 256, 256, 269, 269, 283, 283, 409, 409, 441, 441, 464, 464, 473, 473, 511, 511, 561, 561, 617, 617, 811, 811]}, "(0, 0, ζ)": {"ζ = 0": [0, 0, 0, 54, 61, 63, 83, 84, 85, 90, 91, 98, 105, 105, 111, 116, 118, 119, 122, 123, 126, 133, 135, 140, 141, 142, 147, 147, 152, 160, 162, 170, 177, 179, 180, 181, 187, 195, 198, 199, 202, 205, 205, 207, 208, 210, 210, 213, 247, 251, 255, 257, 269, 269, 282, 283, 409, 410, 423, 442, 459, 462, 466, 476, 510, 514, 558, 561, 617, 720, 757, 811], "ζ = 1/4*": [43, 43, 68, 69, 77, 83, 87, 90, 93, 98, 104, 111, 114, 115, 118, 120, 123, 125, 126, 130, 133, 134, 139, 142, 143, 145, 149, 152, 155, 156, 162, 163, 170, 174, 178, 178, 183, 186, 190, 192, 192, 196, 199, 202, 204, 206, 212, 213, 230, 238, 251, 255, 271, 273, 273, 276, 406, 413, 417, 427, 463, 467, 471, 476, 515, 519, 555, 565, 676, 726, 753, 780], "ζ = 1/2": [76, 76, 81, 81, 84, 84, 102, 102, 103, 103, 111, 111, 120, 120, 126, 126, 133, 133, 140, 140, 142, 142, 147, 147, 151, 151, 157, 157, 161, 161, 164, 164, 169, 169, 173, 173, 175, 175, 181, 181, 189, 189, 192, 192, 201, 201, 209, 209, 223, 223, 228, 228, 271, 271, 275, 275, 409, 409, 413, 413, 472, 472, 474, 474, 538, 538, 544, 544, 735, 735, 743, 743]}}, "density_of_states": {"bin_width_cm-1": 50, "percent_of_modes": [1, 12, 23, 22, 11, 7, 0, 0, 6, 5, 4, 2, 1, 1, 2, 2, 0]}, "mean_frequency_cm-1": 243, "mean_frequency_by_element_cm-1": {"Na": 149, "Ti": 326, "O": 406, "S": 213}, "debye_temperature_of_the_mean_frequency_K": 465, "widest_gap_cm-1": 123, "branch_groups": [{"branches": 56, "range_cm-1": [0, 283], "kinetic_energy_percent": {"Na": 43, "S": 35, "O": 11, "Ti": 11}}, {"branches": 4, "range_cm-1": [406, 442], "kinetic_energy_percent": {"S": 60, "Ti": 21, "O": 19}}, {"branches": 8, "range_cm-1": [459, 567], "kinetic_energy_percent": {"Ti": 54, "S": 26, "O": 20}}, {"branches": 4, "range_cm-1": [617, 811], "kinetic_energy_percent": {"O": 83, "Ti": 15}}], "zero_point_energy_meV_per_atom": 45.1, "vibrational_free_energy_meV_per_atom": {"50 K": 45, "100 K": 42, "200 K": 26, "298 K": 1, "600 K": -115, "1000 K": -328}, "vibrational_entropy_J_per_K_mol_atoms": {"50 K": 2.5, "100 K": 9.0, "200 K": 20.2, "298 K": 28.4, "600 K": 44.5, "1000 K": 56.9}, "isochoric_heat_capacity_J_per_K_mol_atoms": {"50 K": 5.7, "100 K": 13.0, "200 K": 19.2, "298 K": 21.7, "600 K": 24.0, "1000 K": 24.6}, "isochoric_specific_heat_at_298_K_J_per_g_K": 0.747, "mean_on_site_force_constant_N_per_m": {"Na": 33, "Ti": 410, "O": 207, "S": 116}, "rms_displacement_along_one_axis_at_298_K_Å": {"Na": 0.146, "Ti": 0.099, "O": 0.125, "S": 0.121}, "rms_displacement_along_one_axis_at_0_K_Å": {"Na": 0.074, "Ti": 0.044, "O": 0.066, "S": 0.059}, "rms_displacement_by_axis_at_298_K_Å": {"Na": {"a": 0.15, "b": 0.147, "c": 0.134}, "Ti": {"a": 0.104, "b": 0.097, "c": 0.089}, "O": {"a": 0.138, "b": 0.114, "c": 0.103}, "S": {"a": 0.119, "b": 0.125, "c": 0.12}}}, "structure": {"cell": {"a": 6.862, "b": 13.588, "c": 5.739, "beta": 113.26}, "sites": [["Na", "4e", 0.1041, 0.1384, 0.0448], ["Na", "4e", 0.2866, 0.5573, 0.1483], ["Ti", "4e", 0.4776, 0.1835, 0.6592], ["O", "4e", 0.4819, 0.7074, 0.1366], ["S", "4e", 0.1372, 0.1434, 0.5574], ["S", "4e", 0.3088, 0.5583, 0.6486]], "relaxed_in": "r²SCAN", "starting_structure": "a calculated one from the Materials Project"}, "ground_state": {"method": "r²SCAN", "program": "dft", "energy_above_hull_meV_per_atom": 0, "magnetic_order": "none"}, "notes_on_the_results": {"notes": ["The optical frequencies at Γ are without the shift of the longitudinal modes, which takes none above the highest.", "The zone's boundary is listed only where a wave doubles the cell. The softest mode there has 36% of its kinetic energy on S, 28% on Ti, 25% on Na and 11% on O."]}, "run_times": {"this_property": ["r²SCAN single point, 163 runs: from 8 s (24 atoms, 48 k-points) to 72 s (48 atoms, 24 k-points) on 16 vCPUs, summing to 75 min.", "r²SCAN DFPT permittivity and Born charges with their ground state (24 atoms, 40 k-points, further k-points of its own for the field's response): 25 s on 16 vCPUs (Intel Xeon).", "phonopy, phonon spectrum and thermal properties from given force constants (24 atoms): 5 s on 4 vCPUs (AMD EPYC).", "phonopy, phonon density of states from given force constants (24 atoms): 2 s on 4 vCPUs (AMD EPYC).", "phonopy, phonon dispersion from given force constants (24 atoms): 1 s on 4 vCPUs (AMD EPYC).", "Together these used 20 vCPU-hours."]}}